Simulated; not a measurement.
{"fragment": "MoO(HCl)(NH2)Cl", "formula": "MoH3NOCl2", "face": "β-Mo₂N(001)", "about": "Part of a network of reactions for the thermal atomic layer deposition of Mo2N on itself. The slab was cut from the crystal at rev-vdW-DF2's lattice (a = 4.244, c = 7.987 Å), and is 10.3 Å thick, with its lowest 67% of atoms held and Mo and N outermost. In rev-vdW-DF2 it had the lowest surface energy of 12 endings with the film's own formula, of 8 low-index faces that aren't polar, each in its smallest cell. In rev-vdW-DF2's tests of this slab with Cl, CO and an adatom, a finer k-mesh than the energies' moved an energy of adsorption by up to 0.03 eV (1.3%), a wider cell (where the site was the same) by 0.01 eV (0.4%), and more held layers by 0.01 eV (0.6%), where the percentages are of those energies' mean size. In rev-vdW-DF2 3.5% of the bulk crystal's phonon modes are imaginary, down to 125i cm⁻¹, so it may distort, though this slab didn't. By that functional's static energies this ending would take up more N wherever the film is stable, so a lone fragment here binds to a face that would probably be partly covered. Vibrations are taken on a rigid slab, so by the reduced mass the stretch of a bond to one of its N, other than H's, can be a quarter or more too low. The film is taken to be this form of the crystal, though it may grow in another, or be amorphous.", "method": "Plane-wave PAW DFT. rev-vdW-DF2 made the structures and vibrations, from starts that learned potentials proposed, and r²SCAN+rVV10, optB88-vdW and RPBE are single points on those structures. optB88-vdW is close kin to rev-vdW-DF2, so their agreement shows little, and RPBE has no dispersion, so it binds large fragments too weakly. A star marks what is adsorbed. Each fragment is alone in its cell on a clean face, where a film that grows is crowded and rough. Energies are electronic, with no zero-point energy unless they say so. The slab is Mo72N36, with its lowest 72 atoms held, in a cell of 1.08 nm² by 27.5 Å, with a dipole correction. Its k-mesh is 2×2 shifted for structures and 3×3 shifted for energies, which are extrapolated from a Gaussian smearing of 0.2 eV. Each energy had a search for lower electronic states. rev-vdW-DF2's also tested for a magnet, and the other methods have spin only where it found one. Free molecules and solids were relaxed in rev-vdW-DF2 too, in cells and meshes of their own, and each method has one cutoff for them and the slab. Atoms count as bonded within 1.22 times the sum of their covalent radii plus 0.1 Å, and hollows of different stacking aren't told apart. Wavenumbers are with the slab held still, so by the reduced mass the stretch of a bond to one of its atoms is too low, by up to about half where that atom is much the lighter.", "search": "The learned potential PET-MAD relaxed 112 starts, which were made by docking it at random sites. It then tried 96 changes to the lowest. Another learned potential relaxed 144 more starts. DFT relaxed 5 of the proposed structures.", "known_errors": ["Against 9 binding energies of H, O and small molecules on Ru, Rh and Ir, derived from measurements, the mean absolute error was 0.33 eV (29% of the mean size) in rev-vdW-DF2, 0.49 (43%) in r²SCAN+rVV10, 0.33 (29%) in optB88-vdW and 0.29 (25%) in RPBE. In rev-vdW-DF2, all of them were too strong. RPBE's error is mostly that of NH₃ and two alkanes, which it binds too weakly or not at all. In rev-vdW-DF2, 7 differences between them of over 0.2 eV (0.61 on average) were 25% off, and 100% had the right sign. So rev-vdW-DF2 missed our pass mark (0.2 eV and 25%, with differences under 50% off and 85% right in sign). Trends between faces are barely tested. No measured case had a halogen, a precursor or a large ligand, or was on Mo or a compound.", "In all 26 whole reactions that were checked against tabulated enthalpies (of metal halides, carbonyls and RuO₄), all four methods put the way from the gaseous precursor to the film too far uphill, by a mean 1.6 to 1.9 eV a molecule (47% to 57% of the mean size). Their spread doesn't show this error, and how it's shared among the steps is unknown.", "A random 75 early fragments were searched again, about three times as hard and from another seed. In rev-vdW-DF2 that found a state over 0.1 eV lower (3% of a mean formation energy) in 6 of them, by at most 0.8 eV. The larger ones among them had had about 50 to 65 starts on PET-MAD, where later ones have 112."], "first_starts_that_became_something_else_on_PET-MAD": {"MoO(NH2)Cl2* + H*": 51, "MoO(NH2)Cl* + Cl* + H*": 24, "MoO(NH3)Cl* + Cl*": 7, "MoO(NH2)Cl* + HCl*": 6, "others": 16}, "formation_energy_eV": {"reaction": "Mo(solid) + 2 HCl(g) + NH3(g) + H2O(g) → MoO(HCl)(NH2)Cl* + 2 H2(g)", "rev-vdW-DF2": -3.76, "r²SCAN+rVV10": -4.05, "optB88-vdW": -4.04, "RPBE": -2.1, "range": "1.95 eV, 56% of their mean size (0.29 eV without RPBE)", "signs": "agree"}, "in_rev-vdW-DF2": {"bonded": "Mo to 4 Mo; Cl to 1 Mo; N to 1 Mo; O to 1 Mo", "bonds_to_the_slab_Å": {"Mo1–Mo(s)": [2.66, 2.68, 2.87, 2.91], "Cl4–Mo(s)": [2.51], "N5–Mo(s)": [2.12], "O8–Mo(s)": [2.03]}, "own_bonds_Å": {"Mo1–Cl2": 2.8, "Cl2–H3": 1.3, "Mo1–Cl4": 2.54, "Mo1–N5": 2.14, "N5–H6": 1.02, "N5–H7": 1.02, "Mo1–O8": 1.83}, "bader_charge_e": -0.86, "bader_charges_e": {"Mo1": 1.13, "Cl2": -0.28, "H3": 0.31, "Cl4": -0.64, "N5": -1.15, "H6": 0.36, "H7": 0.36, "O8": -0.96}, "work_function_eV": {"clean": 4.15, "with_it": 3.75}, "d_band_centre_of_the_bonded_atoms_when_clean_eV": -0.3, "largest_move_of_a_slab_atom_Å": 0.18, "wavenumbers_cm-1": "20 57 97 102 118 119 184 195 207 223 225 246 334 394 436 473 625 701 726 736 1476 2741 3328 3423", "poses_and_their_eV_above_it_on_the_structures_mesh": [["Mo to 4 Mo; Cl to 1 Mo; N to 1 Mo; O to 1 Mo", 0.0], ["Mo to 4 Mo; Cl to 1 Mo (×2); N to 1 Mo; O to 1 Mo", 0.1], ["Mo to 4 Mo; Cl to 1 Mo; N to 1 Mo; O to 1 Mo", 0.11], ["Mo to 4 Mo; Cl to 1 Mo (×2); N to 1 Mo; O to 1 Mo", 0.21]], "structure_Å": "Mo1 0.00 0.00 1.65; Cl2 0.46 0.64 4.33; H3 1.46 -0.18 4.31; Cl4 1.76 -1.73 2.28; N5 -1.27 -1.70 1.90; H6 -0.89 -2.56 2.29; H7 -2.12 -1.44 2.42; O8 -1.27 1.30 1.82; Mo(s) 1.47 1.21 -0.21; Mo(s) -1.42 -1.66 -0.22; Mo(s) -1.45 1.28 -0.20; Mo(s) 1.51 -1.65 -0.21"}, "doubts": ["Some of these results are doubtful; see the notes after them."], "notes_on_the_results": {"doubts": ["In DFT 1 of its 5 starts didn't stay whole, and the lowest of those became MoHO(NH2)Cl2*, so this minimum may be a high and short-lived one, whose energy is no guide to how strongly the face binds it."]}, "run_times": ["a search for a fragment's poses with the learned potential PET-MAD (116 atoms): 1,495 s on 16 vCPUs (AMD EPYC).", "relaxations with a learned potential, and not DFT (116 atoms): 14 s on one shared H100.", "rev-vdW-DF2 relaxation of a slab, 6 runs (108 to 116 atoms): 56 to 1,074 s each on 16 vCPUs (AMD EPYC, Intel Xeon).", "rev-vdW-DF2 single point on a slab, with a search for lower electronic states, 3 runs (108 to 116 atoms): 31 to 1,487 s each on 16 vCPUs (AMD EPYC, Intel Xeon).", "r²SCAN+rVV10 single point on a slab, with a search for lower electronic states, 2 runs (108 to 116 atoms): 227 to 680 s each on 16 vCPUs (AMD EPYC, Intel Xeon).", "optB88-vdW single point on a slab, with a search for lower electronic states, 2 runs (108 to 116 atoms): 85 to 95 s each on 16 vCPUs (AMD EPYC, Intel Xeon).", "RPBE single point on a slab, with a search for lower electronic states, 2 runs (108 to 116 atoms): 82 to 122 s each on 16 vCPUs (AMD EPYC, Intel Xeon).", "rev-vdW-DF2 force constants of an adsorbate by finite differences in the DFT code, 2 runs (116 atoms): 534 to 653 s each on 16 vCPUs (AMD EPYC)."]}